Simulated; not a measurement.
{"formula": "Ce2UP3", "space_group": "P-3m1", "property": "magnetic ground state among collinear orders", "method": {"name": "r²SCAN+rVV10", "program": "dft", "known_error": "On compounds of Ce, Yb and the actinides in our tests, it told rightly whether a magnet has a net moment or is an antiferromagnet in 29 of 41, and gave moments to 30 of 43 that have no magnetic order. Its competing phases and elements may have used any of our builds. Put on one zero, their energies agreed within 0.13 meV per atom in nine of ten, but about one magnetic run in fifty ended in another state."}, "notes": ["The moments are spins alone, and a site's is that within a sphere whose radius is about 0.4 of its atom's shortest bond.", "A label such as P2 counts that element's sites, in the structure's order.", "The values with spin–orbit coupling rest on a further run, with no atom moved and the spins started along c. All the others leave it out. A small change in Ce's spin doesn't show that the coupling matters little.", "r²SCAN leaves the 4f electron of trivalent Ce at the Fermi level, which can make an insulator a metal. A partly filled 4f shell has several states in r²SCAN, and a calculation can end in one that is up to 0.1 eV per atom above the lowest.", "A partly filled 5f shell has several states in r²SCAN, and a calculation can end in one that is up to 0.1 eV per atom above the lowest, with another gap and another ranking of the magnetic orders. In our tests, r²SCAN's volumes for metals with moments on uranium ran from 4% too small to 7% too large.", "The moments on uranium are the spins alone, without the orbital moment, which opposes the spin and is usually as large or larger. The real moments on uranium, and their order, may be quite different, and in many such metals they vanish.", "The fillings of the 5f orbitals in these states weren't compared, so some of the difference between them may not be a coupling of the spins.", "DFT can miss strong correlation in the 5f bands of uranium, so the real states at the Fermi level may be quite different.", "r²SCAN+rVV10 can give a metal moments that are too large, or that the real one lacks, and can choose the wrong order.", "The moment on Ce is the spin alone, without the orbital moment, which opposes the spin and is usually larger."], "caution": "Some of these results are doubtful; see the notes after them.", "structure": {"cell": {"a": 4.08, "c": 10.218}, "sites": [["Ce", "2d", "1/3", "2/3", 0.3325], ["U", "1a", 0, 0, 0], ["P", "1b", 0, 0, 0.5], ["P", "2d", "1/3", "2/3", 0.8413]], "relaxed_in": "r²SCAN+rVV10", "starting_structure": "a calculated one from the Open Quantum Materials Database"}, "values": {"magnetic_order": "ferrimagnetic", "kind_of_order_is_decided_in_this_method": true, "net_moment_μB_per_formula_unit": 0.75, "magnetisation_T": 0.059, "site_moments_μB": {"Ce": -0.84, "U": 2.2, "P2": -0.05}, "spin_polarisation_at_fermi_level_percent": -54, "with_spin_orbit": {"sizes_of_spin_moments_μB": {"Ce": 0.81, "U": 2.03}, "net_spin_moment_μB_per_formula_unit": 0.63}, "without_it_on_the_same_k_points": {"sizes_of_spin_moments_μB": {"Ce": 0.84, "U": 2.19}, "net_spin_moment_μB_per_formula_unit": 0.73}, "list_of_orders": [{"order": "spins opposed in none of the U–U pairs at 4.08 Å, all of the Ce–Ce pairs at 4.16 Å and half of the Ce–U pairs at 4.14 Å", "energy_meV_per_magnetic_atom": -66}, {"order": "spins opposed in none of the U–U pairs at 4.08 Å, all of the Ce–Ce pairs at 4.16 Å and all of the Ce–U pairs at 4.14 Å", "energy_meV_per_magnetic_atom": -53}, {"order": "spins opposed in none of the U–U pairs at 4.08 Å, all of the Ce–Ce pairs at 4.16 Å and none of the Ce–U pairs at 4.14 Å", "energy_meV_per_magnetic_atom": -48}, {"order": "the ground state's order (spins opposed in none of the U–U pairs at 4.08 Å, none of the Ce–Ce pairs at 4.16 Å and all of the Ce–U pairs at 4.14 Å)", "energy_meV_per_magnetic_atom": -3.2}, {"order": "parallel spins", "energy_meV_per_magnetic_atom": 0}]}, "ground_state": {"method": "r²SCAN+rVV10", "program": "dft", "energy_above_hull_meV_per_atom": 10}, "notes_on_the_results": {"notes": ["By their coarse meshes of k-points, the list's energies can be several meV off.", "The polarisation is averaged over about 0.1 eV, and is negative since it favours the minority spin.", "Spins are parallel out to 4.08 Å, and opposed in all of the Ce–U pairs at 4.13 Å and in none of the Ce–Ce pairs at 4.16 Å.", "This is the lowest state found from ten collinear starts. The list's distances and energies, per Ce or U atom, are from rougher runs with fewer k-points, on the structure relaxed from parallel spins. With the two compared states relaxed and with the full k-points, this state lies 70 meV per Ce or U atom below parallel spins. The order that is lowest in the list has no final run to set against this one, so the pattern of the opposed spins is in doubt. The list leaves out further states, from −24 up."]}}